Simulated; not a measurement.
{"material": "amorphous Ge₁₉Te₇₃Se₈", "nominal_atomic_percent": {"Ge": 19.0, "Se": 8.0, "Te": 73.0}, "how_its_cells_were_made": "A learned potential (a NEP) cooled 6 melts of about 100 atoms (starting temperature 1200 K) at 0.7 K/ps, under 0.3 GPa, and another, PET-MAD, annealed them. VASP, in r²SCAN+rVV10 without spin, then relaxed each glass's atoms and volume at 0 K. The melts were cooled under a load, which was chosen to bring six trial glasses near their measured densities. So fast a quench leaves more disorder than a real glass has, and the composition may really crystallise or unmix.", "cell": "Number 4 of 5. One cell's values scatter about the glass's.", "atoms_in_the_cell": {"Ge": 19, "Se": 8, "Te": 73}, "structure": {"method": "A learned potential's quench, last relaxed in r²SCAN+rVV10 by our DFT code.", "cubic_cell_side_angstrom": 15.243, "positions_angstrom": {"Ge": [[11.18, 5.45, 5.04], [10.51, 7.0, 10.03], [9.1, 1.44, 10.24], [9.18, 15.17, 6.49], [13.65, 11.2, 7.94], [9.58, 4.81, 1.88], [6.07, 9.7, 7.19], [5.7, 1.36, 11.78], [9.19, 1.18, 3.0], [1.71, 6.57, 14.61], [3.42, 9.34, 4.3], [2.31, 2.67, 9.34], [11.55, 14.67, 14.11], [2.67, 4.6, 2.17], [7.82, 11.48, 4.21], [6.06, 15.02, 4.07], [8.79, 14.31, 1.78], [11.34, 8.06, 2.17], [4.07, 4.04, 0.2]], "Se": [[9.47, 8.61, 11.48], [12.24, 7.98, 8.7], [5.35, 8.61, 3.12], [9.82, 2.54, 1.15], [7.2, 1.89, 4.14], [6.43, 14.03, 1.92], [9.0, 4.96, 4.16], [1.21, 6.4, 1.69]], "Te": [[14.45, 14.62, 6.04], [7.36, 14.79, 10.76], [9.25, 10.57, 9.83], [8.87, 8.64, 1.48], [0.58, 4.42, 13.42], [11.77, 9.12, 13.89], [4.24, 6.23, 14.14], [5.54, 9.46, 14.06], [4.75, 3.05, 6.28], [3.57, 4.8, 9.98], [3.25, 11.73, 10.45], [1.06, 8.89, 13.76], [6.26, 3.84, 11.14], [1.69, 10.28, 2.62], [13.15, 0.68, 2.35], [2.33, 1.92, 6.84], [3.77, 8.77, 12.05], [4.17, 5.46, 4.16], [6.62, 11.19, 9.28], [6.05, 7.53, 10.51], [14.84, 13.46, 8.57], [3.18, 0.66, 10.99], [13.79, 7.01, 12.36], [0.46, 12.86, 0.31], [2.63, 2.45, 13.92], [11.49, 0.52, 9.66], [1.3, 8.85, 9.39], [2.76, 0.55, 1.96], [13.68, 2.96, 6.41], [3.18, 12.1, 0.73], [14.87, 4.85, 8.25], [11.08, 4.52, 7.5], [4.15, 13.42, 13.46], [1.18, 2.59, 2.96], [12.71, 10.08, 10.11], [6.52, 11.92, 13.33], [8.26, 9.45, 5.76], [14.29, 2.26, 0.32], [11.98, 11.73, 5.98], [10.22, 13.68, 8.4], [0.6, 11.72, 11.38], [13.92, 10.69, 4.33], [5.5, 0.71, 14.35], [0.06, 9.35, 6.94], [13.16, 9.53, 0.98], [12.63, 13.53, 1.02], [8.31, 2.21, 7.74], [14.99, 2.68, 9.91], [12.34, 1.85, 13.56], [0.52, 13.97, 13.07], [11.96, 5.68, 1.29], [5.8, 1.0, 7.96], [5.07, 7.38, 7.99], [3.51, 14.57, 4.3], [8.92, 3.19, 12.09], [11.04, 0.62, 4.73], [11.46, 12.89, 12.2], [6.46, 3.18, 0.47], [7.06, 13.46, 5.98], [8.95, 14.72, 14.47], [11.72, 5.28, 11.62], [3.31, 14.01, 8.89], [2.37, 7.16, 5.35], [11.61, 8.04, 4.79], [13.22, 4.22, 3.96], [10.09, 11.32, 14.05], [8.81, 6.09, 8.3], [9.97, 12.21, 2.85], [4.09, 11.09, 6.16], [0.84, 6.42, 10.71], [7.87, 6.16, 0.45], [0.58, 12.84, 4.41], [5.89, 11.02, 2.43]]}}, "density": {"method": "The volume that VASP's r²SCAN+rVV10 gave after the learned potential's quench.", "known_error": "It was about 4% under the measured density in 32 chalcogenide glasses and films.", "g_per_cm3": 5.31}, "thermal_conductivity": {"method": "Calculated by the harmonic theory of Allen and Feldman, in r²SCAN+rVV10 without spin, by our plane-wave PAW DFT code. That relaxed the cell's atoms again at its volume, to 0.003 eV/Å, and found its force constants by perturbation theory, at 300 eV and Γ. They were interpolated to 4×4×4 wavevectors. The long-ranged forces of the Born charges are left out in this cell, where the filled and empty levels at that k-point, which may be a defect's, lie within 0.5 eV, and the levels there are smeared by 0.05 eV. A mode's diffusivity sums its couplings to the others by the heat flux, and we gave that sum's delta function a Gaussian's standard deviation of 0.27 meV, which is four spacings of the lower half of the modes. The modes have Bose–Einstein statistics, and the structure is frozen at every temperature. Anharmonicity, the long free paths of sound waves, any electrons' heat and a film's interfaces are left out.", "known_error": "It usually reads low, and it failed its check on changes. For about 35 chalcogenide glasses and films at room temperature, it gave a median of about 0.75 of the measured value, and 0.6 to 1.15 for eight in ten. Most bulk selenides read about 0.7, as did Ge₂Sb₂Te₅, the best-measured film, while one laboratory's films and two Te-rich glasses mostly read high. It followed the changes among bulk Ge–Ga–Se glasses, but among like tellurides it did worse than assuming none. Other temperatures are unchecked, and many such glasses soften or crystallise below 600 K.", "at_300_k_w_per_m_k": 0.115, "along_x_y_and_z_at_300_k_w_per_m_k": [0.116, 0.116, 0.112], "by_temperature_w_per_m_k": {"100 K": 0.109, "150 K": 0.113, "200 K": 0.114, "250 K": 0.114, "300 K": 0.115, "400 K": 0.115, "500 K": 0.115, "600 K": 0.115}}, "notes_on_the_results": {"remarks": ["One melt gave no relaxation. The relaxation stalled."]}, "run_times": ["r²SCAN+rVV10 relaxation, perturbation theory and Allen–Feldman sums in our DFT code (100 atoms): 3,472 s on 16 vCPUs (AMD EPYC)."]}